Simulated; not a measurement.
{"formula": "Cs3Cd(NO3)I4", "space_group": "Pnma", "property": "spin–orbit splittings at the band edges", "method": {"name": "r²SCAN with spin–orbit coupling", "program": "dft", "known_error": "In our tests on 11 semiconductors with no atom heavier than tellurium, r²SCAN's split-off energies were typically 5% under the measured ones (in Carrier and Wei, arXiv:cond-mat/0403409), while its gaps are usually too narrow, and its spin splittings have had only one test against measurement (Sakano et al., arXiv:1205.3005)."}, "notes": ["The bands, and so the gap, were made self-consistent with spin–orbit coupling, with no atom moved.", "The crystal has an inversion, which with time reversal keeps every level twofold, so no band's spins are split.", "Coordinates of k are in the reciprocal axes of the conventional cell.", "The remaining notes are on the crystal's structure and ground state.", "The gap in r²SCAN+rVV10 is typically 20 to 30% too narrow, by our tests.", "With spin–orbit coupling a gap in r²SCAN+rVV10 is usually too narrow, so it needn't be nearer the real one than the gap without."], "caution": "The crystal's structure or ground state is in some doubt; see the notes after the results.", "structure": {"cell": {"a": 10.009, "b": 11.747, "c": 14.175}, "sites": [["Cs", "4c", 0.0605, 0.25, 0.0569], ["Cs", "8d", 0.0949, 0.0113, 0.3185], ["Cd", "4c", 0.1744, 0.25, 0.598], ["N", "4c", 0.3135, 0.25, 0.2715], ["I", "4c", 0.1185, 0.25, 0.7902], ["I", "4c", 0.4434, 0.25, 0.0135], ["I", "8d", 0.1971, 0.5476, 0.0535], ["O", "4c", 0.1931, 0.25, 0.2463], ["O", "8d", 0.1274, 0.6573, 0.7849]], "relaxed_in": "r²SCAN+rVV10", "starting_structure": "a calculated one from the Materials Cloud three-dimensional crystals database, as copied in the data set Massive Atomic Diversity"}, "values": {"r²SCAN_gap_without_the_coupling_eV": 3.61, "r²SCAN_gap_with_the_coupling_eV": 3.35, "valence_top_at": "Γ", "conduction_bottom_at": "zone-boundary point k = (0, 0, 0.5)", "valence_spin_splitting_meV": 0, "valence_spin_splitting_coefficient_α_eV_Å": 0, "conduction_spin_splitting_meV": 0, "conduction_spin_splitting_coefficient_α_eV_Å": 0}, "ground_state": {"method": "r²SCAN+rVV10", "program": "dft", "energy_above_hull_meV_per_atom": 0, "magnetic_order": "none"}, "notes_on_the_results": {"notes": ["Without the coupling, neither edge is a threefold level that lies clear of the other bands, so no split-off energy is given.", "The remaining notes are on the crystal's structure and ground state.", "The ground state's band edges weren't searched for again with spin–orbit coupling, so its gap with that may be too wide."]}, "run_times": {"this_property": ["r²SCAN single point (48 atoms, 8 k-points): 37 s on 4 vCPUs (AMD EPYC).", "r²SCAN single point (48 atoms, 24 k-points): 20 s on 16 vCPUs (AMD EPYC).", "r²SCAN single point with band energies, 2 runs (48 atoms, 8 k-points): 43 s (bands at 25 k-points) and 48 s (bands at 42 k-points) on 16 vCPUs (AMD EPYC).", "r²SCAN+SOC single point with band energies (48 atoms, 8 k-points, with a search for the band edges over many further k-points): 63 s on 16 vCPUs (AMD EPYC).", "Together these used 49 vCPU-minutes."]}}